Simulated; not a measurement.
{"formula": "EuAtCl", "space_group": "Pnma", "property": "electric field gradients and quadrupole couplings", "method": {"name": "r²SCAN+rVV10", "program": "dft", "known_error": "In our tests on 74 crystals, none a known magnet or with a U, 83 quadrupole couplings lay typically 10% from the measured ones, but small ones can be far off, and in four salts with nearly degenerate d orbitals Fe's Mössbauer splittings were mostly 1.6 to 3 times too large."}, "notes": ["The gradients are for atoms at rest. Vzz is the tensor's principal value of largest size. A coupling is the size of eQVzz/h, for the isotope's tabulated quadrupole moment Q (Stone, IAEA, INDC(NDS)-0833, 2021).", "Spin–orbit coupling is left out, which can move the gradients at and beside Eu and At. In our tests it moved some heavy elements' by next to nothing, and Bi's in Bi₂Se₃ by over half.", "We haven't compared a gradient at Eu with measurement, so the known error doesn't cover it.", "We haven't compared a gradient at At with measurement, so the known error doesn't cover it.", "The gradients are those of the magnetic state, whose order, uneven filling of the orbitals or slight distortion can give a site a gradient or an asymmetry that the structure's symmetry forbids. Where it makes a site's atoms differ, the largest is given. An NQR line leaves out the hyperfine field of that order, which would split it.", "The remaining notes are on the crystal's structure and ground state.", "Nearly all the compounds of At from which the hull is built are copies of like elements' compounds, so a missing competing phase is likelier than usual.", "r²SCAN can make the volume of a compound of divalent Eu 5% too small. Spin–orbit coupling, left out unless a result names it, is strong in At. In our r²SCAN tests it raised four astatides' formation energies by 0.2 eV per At atom, lowered KAtF₄'s by as much, and narrowed the astatides' gaps by up to 0.9 eV.", "r²SCAN puts europium's filled 4f states too high, so the real gap may be much wider than r²SCAN's.", "The ground state's two gaps alone don't show whether spin–orbit coupling has inverted the bands.", "With spin–orbit coupling a gap in r²SCAN+rVV10 is usually too narrow, unless the bands are inverted, so it needn't be nearer the real one than the gap without.", "r²SCAN+rVV10 can choose the wrong magnetic order, or give one to a crystal that really has none."], "values": {"sites": {"Eu": {"Vzz_1e21_V_per_m2": 3.19, "asymmetry": 0.52, "isotope": "151Eu", "quadrupole_coupling_size_MHz": 69.6, "highest_NQR_line_MHz": 19.9}, "At": {"Vzz_1e21_V_per_m2": -17.3, "asymmetry": 0.13}, "Cl": {"Vzz_1e21_V_per_m2": 1.3, "asymmetry": 0.75, "Vzz_axis": "at 52° to its shortest bond (to Eu)", "isotope": "35Cl", "quadrupole_coupling_size_MHz": 2.56, "highest_NQR_line_MHz": 1.39}}}, "structure": {"cell": {"a": 8.271, "b": 4.696, "c": 9.632}, "sites": [["Eu", "4c", 0.2094, 0.25, 0.1171], ["At", "4c", 0.4754, 0.25, 0.8309], ["Cl", "4c", 0.3569, 0.25, 0.4376]], "relaxed_in": "r²SCAN+rVV10", "starting_structure": "a guess, made by putting other elements into another crystal's structure, with its cell estimated from like compounds, by learned potentials and a fit to DFT's volumes"}, "ground_state": {"method": "r²SCAN+rVV10", "program": "dft", "energy_above_hull_meV_per_atom": 0, "magnetic_order": "ferromagnetic"}, "notes_on_the_results": {"notes": ["By Löwdin's projections, Cl's p orbital along the axis of Vzz holds 1.81 electrons, and the two across it 1.83 each on average. These counts move charge from anions to cations, so they compare only between sites with like neighbours, and to about 0.03 electron. In our tests an imbalance of under 0.2 electron followed the gradient poorly."]}, "run_times": {"this_property": ["r²SCAN+rVV10 single point with electric field gradients (12 atoms, 112 k-points, spin-polarised): 54 s on 16 vCPUs (Intel Xeon).", "r²SCAN+rVV10 single point (12 atoms, 112 k-points, spin-polarised): 71 s on 16 vCPUs (Intel Xeon).", "Together these used 33 vCPU-minutes."]}}